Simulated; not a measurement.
{"formula": "RbInNpCl6", "space_group": "P4_2nm", "property": "effective masses", "method": {"name": "r²SCAN+rVV10 without spin–orbit coupling or phonons, as the bare bands' conductivity masses, averaged over each edge's carriers at 300 K", "program": "The DFT code and BoltzTraP2 26.3.1"}, "notes": ["A carrier's mass is the harmonic mean over directions.", "The distance to the next band is the least at one k-point, among the states within 0.1 eV of the edge.", "A density-of-states mass is that of one band with both spins which would hold as many carriers.", "The moments are held in their order, which a real crystal may have lost at 300 K. Another order, even of nearly the same energy, can halve or double a heavy mass.", "Values are capped at 50 mₑ. A heavier mass is only rough, and the interpolation's noise can make it far too light.", "In reality an actinide's 5f bands are much changed by spin–orbit coupling and by correlation, which are left out, so the figures for any edge that is made of them are only a rough guide.", "Coordinates of k are in the reciprocal axes of the conventional cell.", "The remaining notes are on the crystal's structure and ground state.", "A partly filled 5f shell has several states in r²SCAN, and a calculation can end in one that is up to 0.1 eV per atom above the lowest, with another gap and another ranking of the magnetic orders.", "The ground state's moments on neptunium are the spins alone, without the orbital moments that spin–orbit coupling brings. The real moments on neptunium, and their order, may be quite different, or they may vanish.", "r²SCAN puts the filled 5f levels of neptunium too high and the empty ones too low, so the real gap may be much wider than r²SCAN's, as it was by 1.5 to 2 eV in our tests of three dioxides.", "r²SCAN+rVV10 can choose the wrong magnetic order, or give one to a crystal that really has none."], "caution": "Some of these results are doubtful; see the notes after them.", "structure": {"cell": {"a": 6.918, "c": 13.577}, "sites": [["Rb", "2a", 0, 0, 0], ["In", "2a", 0, 0, 0.3319], ["Np", "2a", 0, 0, 0.6647], ["Cl", "4c", 0.1774, 0.1774, 0.5202], ["Cl", "4c", 0.188, 0.188, 0.8018], ["Cl", "4c", 0.2332, 0.2332, 0.1697]], "relaxed_in": "r²SCAN+rVV10", "starting_structure": "a calculated one from the Alexandria database"}, "values": {"electron_mass_mₑ": 38, "electron_masses_by_direction_mₑ": {"in the ab plane": 32, "along c": "over 50"}, "electron_density_of_states_mass_mₑ": 15, "effective_density_of_conduction_states_at_300_K_per_cm3": 1.5e+21, "conduction_bottom_at": "X", "distance_to_the_next_conduction_band_of_its_spin_eV": 0.0, "distance_to_the_conduction_bottom_of_the_other_spin_eV": 0.55, "hole_mass_mₑ": 3.3, "hole_masses_by_direction_mₑ": {"in the ab plane": 5.7, "along c": 1.8}, "hole_density_of_states_mass_mₑ": 2.7, "effective_density_of_valence_states_at_300_K_per_cm3": 1.1e+20, "valence_top_at": "Γ", "distance_to_the_next_valence_band_of_its_spin_eV": 0.08, "distance_to_the_valence_top_of_the_other_spin_eV": 0.19}, "ground_state": {"method": "r²SCAN+rVV10", "program": "dft", "energy_above_hull_meV_per_atom": 151, "magnetic_order": "ferromagnetic", "kind_of_order_is_decided_in_this_method": false}, "notes_on_the_results": {"notes": ["Electrons, whose edge lies at X: 32.3 mₑ in the ab plane and 59 along c, with a harmonic mean of 38.0. Their density-of-states mass, that of one band with both spins which would hold as many carriers as all their valleys do, is 15.4 mₑ. Two bands of one spin meet at the edge, to within 5 meV. The other spin's edge lies about 0.55 eV higher.", "HSE06 puts the conduction bottom near k = (0.33, 0, 0), so the electrons' masses may differ from these.", "HSE06 puts the valence top near k = (0.33, 0, 0), so the holes' masses may differ from these.", "The gap of these bands, 1.35 eV, is well under HSE06's, 2.41, so their edges may be other states than the real ones, or have other shapes.", "The remaining notes are on the crystal's structure and ground state.", "The magnetic order is undecided, since the lowest states are too close to rank with confidence."], "on_the_method": {"known_error": "We have no test on magnets or on bands as narrow as its electrons' and holes', whose masses depend strongly on the functional, and whose real carriers often hop as small polarons."}}, "run_times": {"this_property": ["r²SCAN+rVV10 single point with band energies, 7 runs (18 atoms, 64 k-points, spin-polarised): from 68 s (bands at 2 k-points) to 7.7 min (bands at 320 k-points) on 16 vCPUs, summing to 21 min.", "BoltzTraP2, band interpolation and Boltzmann transport (18 atoms, 16 bands, 243 irreducible k-points): 9 s on 4 vCPUs (AMD EPYC).", "Together these used 5.7 vCPU-hours."]}}